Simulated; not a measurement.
{"formula": "FeSe", "space_group": "P4/nmm", "property": "altermagnetism and spin splitting", "method": {"name": "r²SCAN+rVV10", "program": "dft", "known_error": "Its classing of a given order agreed with a second analysis for all 137 antiferromagnets in our tests, so it is as sure as the calculated order and structure."}, "notes": ["In the calculated order, spins are opposed in half of the Fe–Fe pairs at 2.76 Å and in all at 3.91 Å. The real crystal's pattern can be another.", "The remaining notes are on the crystal's structure and ground state.", "In square sheets of Fe in tetrahedra, r²SCAN gives moments that are too large, and often a gap. Real crystals with such sheets are mostly metals, with smaller moments or, as in FeSe and LiFeAs, no magnetic order.", "r²SCAN+rVV10 can choose the wrong magnetic order, or give one to a crystal that really has none."], "caution": "The crystal's structure or ground state is in some doubt; see the notes after the results.", "structure": {"origin_choice": 2, "cell": {"a": 3.91, "c": 5.496}, "sites": [["Fe", "2a", 0.75, 0.25, 0], ["Se", "2c", 0.25, 0.25, 0.2609]], "relaxed_in": "r²SCAN+rVV10", "starting_structure": "a measured one from the Crystallography Open Database"}, "values": {"is_altermagnet": false, "largest_spin_moment_within_a_sphere_μB": 3.05}, "ground_state": {"method": "r²SCAN+rVV10", "program": "dft", "energy_above_hull_meV_per_atom": 0, "magnetic_order": "antiferromagnetic"}, "notes_on_the_results": {"notes": ["It isn't an altermagnet, since a translation takes one spin's atoms to the other's, which makes the two spins' bands the same at every k-point. None of the orders that were searched is one.", "The remaining notes are on the crystal's structure and ground state.", "Its volume ends 7% larger than in the measured structure from which it began, which is beyond the usual error.", "Only estimates put some other structures of this formula higher, so one may still be lower. They rest partly on a stored DFT result in the DFT code's r²SCAN, shifted by a fit to the scale of the DFT code's r²SCAN+rVV10, and partly on structures that a learned potential relaxed, and DFT didn't.", "In its magnetic order, a distortion strains the crystal by up to 2.6%, which is averaged out in the structure that is given."]}}